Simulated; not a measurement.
{"formula": "CaNiAs", "space_group": "P-6m2", "property": "electric field gradients and quadrupole couplings", "method": {"name": "r²SCAN", "program": "our DFT code", "known_error": "In our tests on 74 crystals, 83 quadrupole couplings of various elements lay typically 10% from the measured ones, and within 25% four times in five, though small ones can be far off."}, "notes": ["The gradients are for atoms at rest. Vzz is the tensor's principal value of largest size. A coupling is the size of eQVzz/h, for the isotope's tabulated quadrupole moment Q (Stone, IAEA, INDC(NDS)-0833, 2021).", "The gradient at Ni is less sure than the known error says. In our repeats of gradients over 0.3 × 10²¹ V/m² that passed our other checks, our DFT code's and VASP's sizes differed by over a quarter at 17 of 48 sites of Ni and 12 of 44 of Ir, against 4% of all others."], "caution": "Some of these results are doubtful; see the notes after them.", "structure": {"cell": {"a": 3.98, "c": 4.223}, "sites": [["Ca", "1a", 0, 0, 0], ["Ni", "1d", "1/3", "2/3", 0.5], ["As", "1f", "2/3", "1/3", 0.5]], "relaxed_in": "r²SCAN", "starting_structure": "a calculated one from the Alexandria database"}, "values": {"sites": {"Ca": {"Vzz_1e21_V_per_m2": -1.04, "asymmetry": 0.0, "isotope": "43Ca", "quadrupole_coupling_size_MHz": 1.03, "highest_NQR_line_MHz": 0.22}, "Ni": {"Vzz_1e21_V_per_m2": 1.86, "asymmetry": 0.0, "isotope": "61Ni", "quadrupole_coupling_size_MHz": 7.3, "highest_NQR_line_MHz": 3.65}, "As": {"Vzz_1e21_V_per_m2": 1.5, "asymmetry": 0.0, "Vzz_axis": "along c", "isotope": "75As", "quadrupole_coupling_size_MHz": 11.2, "highest_NQR_line_MHz": 5.62}}}, "ground_state": {"method": "r²SCAN", "program": "our DFT code", "energy_above_hull_meV_per_atom": 0, "magnetic_order": "none"}, "notes_on_the_results": {"notes": ["At As, a coarser mesh of k-points changes the gradient by 11%.", "By Löwdin's projections, As's p orbital along the axis of Vzz holds 1.44 electrons, and the two across it 1.34 each on average. These counts move charge from anions to cations, so they compare only between sites with like neighbours, and to about 0.03 electron. In our tests an imbalance of under 0.2 electron followed the gradient poorly.", "At Ca and Ni, a coarser mesh of k-points may change the gradient by up to a quarter, or by 0.04 × 10²¹ V/m² where it is small."]}, "run_times": {"this_property": ["Our DFT code, r²SCAN single point with electric field gradients (3 atoms, 21,168 k-points): 17 s on 16 vCPUs (AMD EPYC).", "Our DFT code, r²SCAN single point with electric field gradients (3 atoms, 8,379 k-points): 27 s on 4 vCPUs (AMD EPYC).", "Our DFT code, r²SCAN single point (3 atoms, 4,624 k-points): 16 s on 4 vCPUs (AMD EPYC).", "Together these used 7.4 vCPU-minutes."]}}